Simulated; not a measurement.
{"formula": "Pd3Cu", "space_group": "I4/mmm", "property": "electric field gradients and quadrupole couplings", "method": {"name": "r²SCAN", "program": "our DFT code", "known_error": "In our tests on 74 crystals, none a known magnet or with a U, 83 quadrupole couplings lay typically 10% from the measured ones, but small ones can be far off, and in four salts with nearly degenerate d orbitals Fe's Mössbauer splittings were mostly 1.6 to 3 times too large."}, "notes": ["The gradients are for atoms at rest. Vzz is the tensor's principal value of largest size. A coupling is the size of eQVzz/h, for the isotope's tabulated quadrupole moment Q (Stone, IAEA, INDC(NDS)-0833, 2021). A site's number counts its element's sites in the structure's order.", "The gradients are those of the magnetic state, whose order, uneven filling of the orbitals or slight distortion can give a site a gradient or an asymmetry that the structure's symmetry forbids. Where it makes a site's atoms differ, the largest is given. An NQR line leaves out the hyperfine field of that order, which would split it."], "caution": "Some of these results are doubtful; see the notes after them.", "values": {"sites": {"Pd1": {"Vzz_1e21_V_per_m2": 0.28, "asymmetry": 0.0, "isotope": "105Pd", "quadrupole_coupling_size_MHz": 4.45, "highest_NQR_line_MHz": 1.34}, "Pd2": {"Vzz_1e21_V_per_m2": -1.98, "asymmetry": 0.0, "isotope": "105Pd", "quadrupole_coupling_size_MHz": 31.6, "highest_NQR_line_MHz": 9.49}, "Cu": {"Vzz_1e21_V_per_m2": 0.63, "asymmetry": 0.0, "Vzz_axis": "along c", "isotope": "63Cu", "quadrupole_coupling_size_MHz": 3.37, "highest_NQR_line_MHz": 1.69}}}, "structure": {"cell": {"a": 3.825, "c": 7.746}, "sites": [["Pd", "2a", 0, 0, 0], ["Pd", "4d", 0, 0.5, 0.25], ["Cu", "2b", 0, 0, 0.5]], "relaxed_in": "r²SCAN", "starting_structure": "a calculated one from the Materials Project"}, "ground_state": {"method": "r²SCAN", "program": "our DFT code", "energy_above_hull_meV_per_atom": 6, "magnetic_order": "ferromagnetic", "kind_of_order_is_decided_in_this_method": false}, "notes_on_the_results": {"notes": ["By Löwdin's projections, Cu's d orbitals hold 9.78 electrons, and dxy + dx²−y² − (dxz + dyz)/2 − dz² is +0.01, with z along the axis of Vzz. These counts move charge from anions to cations, so they compare only between sites with like neighbours, and to about 0.03 electron. A positive imbalance makes Vzz more positive, but uneven p orbitals, which aren't counted, often outweigh it.", "The gradient at Pd1 and Pd2 is what is left of large parts that cancel. In our repeats of gradients over 0.3 × 10²¹ V/m² that passed our other checks, our DFT code's and VASP's sizes differed by over a quarter at 3 of 36 sites of Pd and 12 of 55 of Pt.", "At Pd1 and Pd2, a coarser mesh of k-points may change the gradient by up to a quarter, or by 0.04 × 10²¹ V/m² where it is small.", "The remaining notes are on the crystal's structure and ground state.", "Another structure of this formula, one built by analogy with a form of Pd₃Au, in space group Pm-3m, lies 6 meV per atom below the crystal.", "The magnetic order is undecided, since the lowest states are too close to rank with confidence. DFT often gives a metal weak moments that the real one lacks, so this one's may not be real."]}, "run_times": {"this_property": ["Our DFT code, r²SCAN single point with electric field gradients, 2 runs (4 atoms, spin-polarised): 43 s (6,615 k-points) and 79 s (18,000 k-points) on 16 vCPUs (AMD EPYC).", "Our DFT code, r²SCAN single point (4 atoms, 3,456 k-points, spin-polarised): 84 s on 4 vCPUs (AMD EPYC).", "Together these used 38 vCPU-minutes."]}}